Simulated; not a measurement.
{"material": "amorphous Nb₀.₇Ta₀.₃O₂.₁₄N₀.₂₄ on 4H-SiC", "family": "amorphous insulators on GaN and silicon carbide", "design": {"channel": "4H-SiC", "host": "Nb", "guest": "Ta", "share": 0.3, "nitrogen": 0.1}, "what": "one periodic stack of amorphous Nb₀.₇Ta₀.₃O₂.₁₄N₀.₂₄ and 4H-SiC(0001), with two interfaces", "formula": "Nb19Ta8C120H24N7O69Si120", "method": "Quenched from the melt with the learned potential PET-MAD, and partly relaxed in r²SCAN with the channel's inner planes held. The barriers use this stack's line-up, HSE06 edges for the channel, and dielectric-dependent PBE0 edges for the vibrating glass. The channel is two mirrored halves, whose backs are capped with hydrogen and face each other across a gap.", "check_against_measurements": {"summary": "Barriers for holes were compared with 18 photoemission values from three groups, mostly of simple oxides on GaN. A change of insulator within one group's values was 0.63 eV off, against 1.03 eV for predicting no change, but among the metal oxides alone it was hardly better than predicting no change. Barriers for electrons failed the same check (1.6 eV off, no better than no change), and oxynitrides, the interface's own dipole and the other properties are unchecked.", "properties": {"barrier for holes": {"bar": "missed, with an error in a change of 0.63 eV, where 0.5 was allowed and predicting no change gives 1.03", "least_change_taken_as_resolved": "0.65 eV"}}, "failed": {"barrier for electrons": "an error in a change of 1.63 eV, against a bar of 0.50 and 1.60 for predicting no change"}}, "known_limit": "Against 12 measured cases on GaN and SiC, ten of this method's conduction edges were within about 0.8 eV, as often high as low. MgO's was about 3 eV too low, and that of an oxide of Al and Ti 1.5 eV too high. So a change in the barrier for electrons between insulators was no better than predicting none.", "caveats": ["By our own rule, a cell is partly crystallised if its cations' strongest Bragg peak is over half a perfect crystal's. Glassy ones have 0.15 to 0.4 of it, and some lie between.", "The hybrid's gaps of these glasses can miss those of real films by about 2 eV either way. Silica's is 9.9 eV against a measured 8.9 (Afanas'ev and Stesmans, 2000), and MgO's barriers on GaN are 2.3 eV for holes and 0.1 for electrons, against a measured 1.2 and 2.8 (Supardan and colleagues, 2019)."], "quench_ps": 14.1, "partly_crystallised": false, "strongest_bragg_peak_of_the_cations": 0.246, "barriers_ev": {"electrons": -0.241, "holes": 1.553}, "r2scan_gap_at_one_k_point_ev": 2.022, "largest_force_left_ev_angstrom": 0.889, "structure_from_learned_potential": {"lattice_angstrom": [[9.228, 5.328, 0.0], [-9.228, 5.328, 0.0], [0.0, 0.0, 46.721]], "sites_fractional": [["Si", 0.0031, 0.5089, 0.5892], ["Si", 0.1651, 0.8348, 0.5858], ["Si", 0.995, 0.9981, 0.5853], ["Si", 0.1642, 0.3336, 0.5872], ["Si", 0.3291, 0.6664, 0.5877], ["Si", 0.333, 0.1667, 0.5862], ["Si", 0.4907, 0.5016, 0.589], ["Si", 0.6643, 0.838, 0.5871], ["Si", 0.4985, 0.0021, 0.5863], ["Si", 0.6658, 0.3387, 0.5863], ["Si", 0.8303, 0.6706, 0.5868], ["Si", 0.8354, 0.1693, 0.5871], ["C", 0.1666, 0.6694, 0.573], ["C", 0.3323, 0.0008, 0.5726], ["C", 0.1643, 0.1664, 0.5736], ["C", 0.3287, 0.5007, 0.5734], ["C", 0.4965, 0.8336, 0.5737], ["C", 0.4981, 0.338, 0.5736], ["C", 0.6611, 0.6676, 0.5747], ["C", 0.8311, 0.002, 0.5725], ["C", 0.6682, 0.1706, 0.5736], ["C", 0.8338, 0.5042, 0.5744], ["C", 0.9978, 0.834, 0.5726], ["C", 0.9992, 0.3378, 0.5746], ["Si", 0.1668, 0.6667, 0.5329], ["Si", 0.3332, 0.9999, 0.5325], ["Si", 0.1664, 0.1668, 0.5329], ["Si", 0.3325, 0.5001, 0.5331], ["Si", 0.499, 0.833, 0.5331], ["Si", 0.4997, 0.3347, 0.5331], ["Si", 0.6651, 0.6664, 0.5334], ["Si", 0.8327, 0.0003, 0.5325], ["Si", 0.6672, 0.1674, 0.5329], ["Si", 0.8339, 0.5008, 0.5333], ["Si", 0.9996, 0.8332, 0.5324], ["Si", 0.9999, 0.3346, 0.5334], ["C", 0.1667, 0.5, 0.5193], ["C", 0.3333, 0.8333, 0.5193], ["C", 0.1667, 1.0, 0.5193], ["C", 0.3333, 0.3333, 0.5193], ["C", 0.5, 0.6667, 0.5193], ["C", 0.5, 0.1667, 0.5193], ["C", 0.6667, 0.5, 0.5193], ["C", 0.8333, 0.8333, 0.5193], ["C", 0.6667, 1.0, 0.5193], ["C", 0.8333, 0.3333, 0.5193], ["C", 0.0, 0.6667, 0.5193], ["C", 0.0, 0.1667, 0.5193], ["Si", 0.1667, 0.5, 0.4788], ["Si", 0.3333, 0.8333, 0.4788], ["Si", 0.1667, 1.0, 0.4788], ["Si", 0.3333, 0.3333, 0.4788], ["Si", 0.5, 0.6667, 0.4788], ["Si", 0.5, 0.1667, 0.4788], ["Si", 0.6667, 0.5, 0.4788], ["Si", 0.8333, 0.8333, 0.4788], ["Si", 0.6667, 1.0, 0.4788], ["Si", 0.8333, 0.3333, 0.4788], ["Si", 0.0, 0.6667, 0.4788], ["Si", 0.0, 0.1667, 0.4788], ["C", 0.1667, 0.6667, 0.4653], ["C", 0.3333, 0.0, 0.4653], ["C", 0.1667, 0.1667, 0.4653], ["C", 0.3333, 0.5, 0.4653], ["C", 0.5, 0.8333, 0.4653], ["C", 0.5, 0.3333, 0.4653], ["C", 0.6667, 0.6667, 0.4653], ["C", 0.8333, 0.0, 0.4653], ["C", 0.6667, 0.1667, 0.4653], ["C", 0.8333, 0.5, 0.4653], ["C", 0.0, 0.8333, 0.4653], ["C", 0.0, 0.3333, 0.4653], ["Si", 0.1667, 0.6667, 0.4249], ["Si", 0.3333, 0.0, 0.4249], ["Si", 0.1667, 0.1667, 0.4249], ["Si", 0.3333, 0.5, 0.4249], ["Si", 0.5, 0.8333, 0.4249], ["Si", 0.5, 0.3333, 0.4249], ["Si", 0.6667, 0.6667, 0.4249], ["Si", 0.8333, 0.0, 0.4249], ["Si", 0.6667, 0.1667, 0.4249], ["Si", 0.8333, 0.5, 0.4249], ["Si", 0.0, 0.8333, 0.4249], ["Si", 0.0, 0.3333, 0.4249], ["C", 1.0, 0.5, 0.4115], ["C", 0.1667, 0.8333, 0.4115], ["C", 0.0, 0.0, 0.4115], ["C", 0.1667, 0.3333, 0.4115], ["C", 0.3333, 0.6667, 0.4115], ["C", 0.3333, 0.1667, 0.4115], ["C", 0.5, 0.5, 0.4115], ["C", 0.6667, 0.8333, 0.4115], ["C", 0.5, 1.0, 0.4115], ["C", 0.6667, 0.3333, 0.4115], ["C", 0.8333, 0.6667, 0.4115], ["C", 0.8333, 0.1667, 0.4115], ["Si", 1.0, 0.5, 0.371], ["Si", 0.1667, 0.8333, 0.371], ["Si", 0.0, 0.0, 0.371], ["Si", 0.1667, 0.3333, 0.371], ["Si", 0.3333, 0.6667, 0.371], ["Si", 0.3333, 0.1667, 0.371], ["Si", 0.5, 0.5, 0.371], ["Si", 0.6667, 0.8333, 0.371], ["Si", 0.5, 1.0, 0.371], ["Si", 0.6667, 0.3333, 0.371], ["Si", 0.8333, 0.6667, 0.371], ["Si", 0.8333, 0.1667, 0.371], ["C", 0.1667, 0.6667, 0.3575], ["C", 0.3333, 0.0, 0.3575], ["C", 0.1667, 0.1667, 0.3575], ["C", 0.3333, 0.5, 0.3575], ["C", 0.5, 0.8333, 0.3575], ["C", 0.5, 0.3333, 0.3575], ["C", 0.6667, 0.6667, 0.3575], ["C", 0.8333, 0.0, 0.3575], ["C", 0.6667, 0.1667, 0.3575], ["C", 0.8333, 0.5, 0.3575], ["C", 0.0, 0.8333, 0.3575], ["C", 0.0, 0.3333, 0.3575], ["H", 0.1667, 0.6667, 0.3346], ["H", 0.3333, 0.0, 0.3346], ["H", 0.1667, 0.1667, 0.3346], ["H", 0.3333, 0.5, 0.3346], ["H", 0.5, 0.8333, 0.3346], ["H", 0.5, 0.3333, 0.3346], ["H", 0.6667, 0.6667, 0.3346], ["H", 0.8333, 0.0, 0.3346], ["H", 0.6667, 0.1667, 0.3346], ["H", 0.8333, 0.5, 0.3346], ["H", 0.0, 0.8333, 0.3346], ["H", 0.0, 0.3333, 0.3346], ["Si", 0.0018, 0.5104, 0.9997], ["Si", 0.1675, 0.8392, 0.0004], ["Si", 0.0012, 0.0097, 0.9989], ["Si", 0.1693, 0.339, 0.0009], ["Si", 0.3324, 0.6688, 0.0008], ["Si", 0.3402, 0.1751, 0.9991], ["Si", 0.4979, 0.5, 0.0014], ["Si", 0.6719, 0.8339, 0.9989], ["Si", 0.503, 0.0054, 0.9979], ["Si", 0.6676, 0.3433, 0.0006], ["Si", 0.8349, 0.6704, 0.0006], ["Si", 0.8321, 0.1703, 0.0003], ["C", 0.1684, 0.6724, 0.0141], ["C", 0.3369, 0.0054, 0.0122], ["C", 0.1704, 0.1714, 0.0128], ["C", 0.3335, 0.5036, 0.0142], ["C", 0.5038, 0.8375, 0.0116], ["C", 0.5005, 0.3366, 0.015], ["C", 0.6667, 0.6677, 0.0136], ["C", 0.833, 0.0034, 0.0133], ["C", 0.6666, 0.172, 0.0125], ["C", 0.8358, 0.5054, 0.0142], ["C", 0.0005, 0.8408, 0.0131], ["C", 0.0006, 0.3391, 0.0127], ["Si", 0.1667, 0.6674, 0.0541], ["Si", 0.3344, 0.0012, 0.0533], ["Si", 0.1675, 0.1672, 0.0535], ["Si", 0.3331, 0.5003, 0.0543], ["Si", 0.501, 0.8345, 0.0531], ["Si", 0.4999, 0.3336, 0.0544], ["Si", 0.6668, 0.6669, 0.0539], ["Si", 0.8331, 0.0002, 0.0537], ["Si", 0.6662, 0.1673, 0.0535], ["Si", 0.8338, 0.5009, 0.0541], ["Si", 0.0, 0.835, 0.0536], ["Si", 0.9999, 0.3345, 0.0536], ["C", 0.1667, 0.5, 0.0672], ["C", 0.3333, 0.8333, 0.0672], ["C", 0.1667, 1.0, 0.0672], ["C", 0.3333, 0.3333, 0.0672], ["C", 0.5, 0.6667, 0.0672], ["C", 0.5, 0.1667, 0.0672], ["C", 0.6667, 0.5, 0.0672], ["C", 0.8333, 0.8333, 0.0672], ["C", 0.6667, 1.0, 0.0672], ["C", 0.8333, 0.3333, 0.0672], ["C", 0.0, 0.6667, 0.0672], ["C", 0.0, 0.1667, 0.0672], ["Si", 0.1667, 0.5, 0.1078], ["Si", 0.3333, 0.8333, 0.1078], ["Si", 0.1667, 1.0, 0.1078], ["Si", 0.3333, 0.3333, 0.1078], ["Si", 0.5, 0.6667, 0.1078], ["Si", 0.5, 0.1667, 0.1078], ["Si", 0.6667, 0.5, 0.1078], ["Si", 0.8333, 0.8333, 0.1078], ["Si", 0.6667, 1.0, 0.1078], ["Si", 0.8333, 0.3333, 0.1078], ["Si", 0.0, 0.6667, 0.1078], ["Si", 0.0, 0.1667, 0.1078], ["C", 0.1667, 0.6667, 0.1213], ["C", 0.3333, 0.0, 0.1213], ["C", 0.1667, 0.1667, 0.1213], ["C", 0.3333, 0.5, 0.1213], ["C", 0.5, 0.8333, 0.1213], ["C", 0.5, 0.3333, 0.1213], ["C", 0.6667, 0.6667, 0.1213], ["C", 0.8333, 0.0, 0.1213], ["C", 0.6667, 0.1667, 0.1213], ["C", 0.8333, 0.5, 0.1213], ["C", 0.0, 0.8333, 0.1213], ["C", 0.0, 0.3333, 0.1213], ["Si", 0.1667, 0.6667, 0.1617], ["Si", 0.3333, 0.0, 0.1617], ["Si", 0.1667, 0.1667, 0.1617], ["Si", 0.3333, 0.5, 0.1617], ["Si", 0.5, 0.8333, 0.1617], ["Si", 0.5, 0.3333, 0.1617], ["Si", 0.6667, 0.6667, 0.1617], ["Si", 0.8333, 0.0, 0.1617], ["Si", 0.6667, 0.1667, 0.1617], ["Si", 0.8333, 0.5, 0.1617], ["Si", 0.0, 0.8333, 0.1617], ["Si", 0.0, 0.3333, 0.1617], ["C", 1.0, 0.5, 0.175], ["C", 0.1667, 0.8333, 0.175], ["C", 0.0, 0.0, 0.175], ["C", 0.1667, 0.3333, 0.175], ["C", 0.3333, 0.6667, 0.175], ["C", 0.3333, 0.1667, 0.175], ["C", 0.5, 0.5, 0.175], ["C", 0.6667, 0.8333, 0.175], ["C", 0.5, 1.0, 0.175], ["C", 0.6667, 0.3333, 0.175], ["C", 0.8333, 0.6667, 0.175], ["C", 0.8333, 0.1667, 0.175], ["Si", 1.0, 0.5, 0.2156], ["Si", 0.1667, 0.8333, 0.2156], ["Si", 0.0, 0.0, 0.2156], ["Si", 0.1667, 0.3333, 0.2156], ["Si", 0.3333, 0.6667, 0.2156], ["Si", 0.3333, 0.1667, 0.2156], ["Si", 0.5, 0.5, 0.2156], ["Si", 0.6667, 0.8333, 0.2156], ["Si", 0.5, 1.0, 0.2156], ["Si", 0.6667, 0.3333, 0.2156], ["Si", 0.8333, 0.6667, 0.2156], ["Si", 0.8333, 0.1667, 0.2156], ["C", 0.1667, 0.6667, 0.2291], ["C", 0.3333, 0.0, 0.2291], ["C", 0.1667, 0.1667, 0.2291], ["C", 0.3333, 0.5, 0.2291], ["C", 0.5, 0.8333, 0.2291], ["C", 0.5, 0.3333, 0.2291], ["C", 0.6667, 0.6667, 0.2291], ["C", 0.8333, 0.0, 0.2291], ["C", 0.6667, 0.1667, 0.2291], ["C", 0.8333, 0.5, 0.2291], ["C", 0.0, 0.8333, 0.2291], ["C", 0.0, 0.3333, 0.2291], ["H", 0.1667, 0.6667, 0.252], ["H", 0.3333, 0.0, 0.252], ["H", 0.1667, 0.1667, 0.252], ["H", 0.3333, 0.5, 0.252], ["H", 0.5, 0.8333, 0.252], ["H", 0.5, 0.3333, 0.252], ["H", 0.6667, 0.6667, 0.252], ["H", 0.8333, 0.0, 0.252], ["H", 0.6667, 0.1667, 0.252], ["H", 0.8333, 0.5, 0.252], ["H", 0.0, 0.8333, 0.252], ["H", 0.0, 0.3333, 0.252], ["O", 0.0428, 0.1552, 0.9062], ["Nb", 0.3068, 0.4833, 0.6517], ["N", 0.6113, 0.1889, 0.8277], ["N", 0.1947, 0.7389, 0.9118], ["N", 0.1599, 0.3222, 0.6246], ["O", 0.9307, 0.2181, 0.8488], ["Nb", 0.4199, 0.118, 0.8191], ["Nb", 0.9081, 0.5711, 0.8633], ["N", 0.515, 0.0197, 0.6231], ["O", 0.998, 0.0411, 0.9644], ["O", 0.4592, 0.5008, 0.6238], ["O", 0.817, 0.3509, 0.87], ["N", 0.1482, 0.2897, 0.6799], ["O", 0.7815, 0.867, 0.8994], ["O", 0.8504, 0.0708, 0.6724], ["O", 0.9316, 0.3077, 0.7995], ["O", 0.0966, 0.0167, 0.6649], ["Ta", 0.5724, 0.0277, 0.9229], ["O", 0.3194, 0.9473, 0.8415], ["Nb", 0.0976, 0.214, 0.7187], ["O", 0.1628, 0.3352, 0.9653], ["Nb", 0.8733, 0.0326, 0.8756], ["O", 0.0346, 0.0473, 0.8595], ["O", 0.9806, 0.9878, 0.6206], ["O", 0.7211, 0.2354, 0.7498], ["O", 0.986, 0.3583, 0.9241], ["O", 0.5113, 0.0115, 0.9625], ["Nb", 0.296, 0.3491, 0.7759], ["N", 0.8856, 0.5489, 0.9076], ["O", 0.3734, 0.3049, 0.9089], ["O", 0.0223, 0.5367, 0.6235], ["O", 0.6368, 0.5617, 0.9227], ["Nb", 0.33, 0.675, 0.9259], ["O", 0.2352, 0.4394, 0.8035], ["O", 0.6384, 0.1525, 0.6685], ["O", 0.5833, 0.8711, 0.6775], ["O", 0.4349, 0.0249, 0.7832], ["Nb", 0.5147, 0.1845, 0.6438], ["O", 0.8451, 0.1584, 0.6229], ["O", 0.6605, 0.3655, 0.9665], ["O", 0.7659, 0.5711, 0.8465], ["Nb", 0.162, 0.7001, 0.6513], ["Ta", 0.0055, 0.2071, 0.9427], ["O", 0.2147, 0.5771, 0.6708], ["Ta", 0.537, 0.0671, 0.7485], ["Nb", 0.0331, 0.1596, 0.65], ["O", 0.9929, 0.6929, 0.6682], ["Nb", 0.0921, 0.3914, 0.8325], ["O", 0.8413, 0.6738, 0.9656], ["O", 0.4311, 0.512, 0.6828], ["O", 0.6657, 0.8629, 0.6217], ["O", 0.8134, 0.8149, 0.6789], ["Ta", 0.0273, 0.6914, 0.9378], ["O", 0.3671, 0.1997, 0.9642], ["O", 0.4055, 0.204, 0.6749], ["Nb", 0.2656, 0.0339, 0.6924], ["O", 0.3209, 0.6552, 0.9663], ["O", 0.3623, 0.2382, 0.7933], ["O", 0.2114, 0.0293, 0.8957], ["O", 0.8339, 0.1681, 0.9649], ["O", 0.4448, 0.99, 0.8941], ["O", 0.3523, 0.2092, 0.85], ["O", 0.1594, 0.8307, 0.6208], ["O", 0.2021, 0.3589, 0.8603], ["O", 0.4, 0.0731, 0.7254], ["O", 0.3064, 0.5239, 0.9085], ["O", 0.6555, 0.3397, 0.6219], ["O", 0.6019, 0.433, 0.7211], ["Nb", 0.8944, 0.2243, 0.7603], ["O", 0.0032, 0.5392, 0.9652], ["O", 0.05, 0.7732, 0.8645], ["O", 0.009, 0.3457, 0.7322], ["O", 0.8715, 0.0673, 0.7305], ["O", 0.4621, 0.5195, 0.7643], ["Ta", 0.8161, 0.3471, 0.9089], ["O", 0.7632, 0.1113, 0.907], ["Nb", 0.7626, 0.751, 0.9328], ["O", 0.3172, 0.6556, 0.6233], ["O", 0.73, 0.0523, 0.7868], ["O", 0.4835, 0.483, 0.9667], ["O", 0.9612, 0.8172, 0.9242], ["O", 0.7165, 0.9782, 0.8486], ["O", 0.2926, 0.3445, 0.7313], ["Ta", 0.6674, 0.0104, 0.647], ["O", 0.0648, 0.541, 0.8423], ["O", 0.832, 0.6905, 0.6216], ["O", 0.0874, 0.215, 0.7666], ["N", 0.2724, 0.8831, 0.6753], ["Ta", 0.5089, 0.3582, 0.9402], ["O", 0.692, 0.8214, 0.9639], ["O", 0.5823, 0.9389, 0.7316], ["O", 0.1571, 0.8329, 0.966], ["Nb", 0.5049, 0.5197, 0.7223], ["O", 0.5254, 0.8289, 0.9216], ["Nb", 0.2362, 0.8906, 0.8798], ["O", 0.1227, 0.0534, 0.7187], ["Nb", 0.9369, 0.8187, 0.6522], ["O", 0.6496, 0.7283, 0.7242], ["O", 0.6114, 0.2444, 0.9205], ["Nb", 0.7192, 0.905, 0.7065], ["O", 0.3492, 0.1614, 0.6206], ["Ta", 0.2352, 0.2136, 0.8784], ["Nb", 0.753, 0.1341, 0.8225]]}, "structure_after_r2scan": {"lattice_angstrom": [[9.228, 5.328, 0.0], [-9.228, 5.328, 0.0], [0.0, 0.0, 46.721]], "sites_fractional": [["Si", 0.0032, 0.5032, 0.588], ["Si", 0.1638, 0.8305, 0.5863], ["Si", 0.9959, 0.9944, 0.586], ["Si", 0.1656, 0.3294, 0.5883], ["Si", 0.3318, 0.6648, 0.5866], ["Si", 0.335, 0.1644, 0.5865], ["Si", 0.4964, 0.5011, 0.5869], ["Si", 0.6656, 0.8349, 0.5862], ["Si", 0.4996, 0.9991, 0.5858], ["Si", 0.6666, 0.3347, 0.5861], ["Si", 0.8316, 0.6674, 0.5861], ["Si", 0.8344, 0.1653, 0.5867], ["C", 0.1674, 0.6667, 0.5729], ["C", 0.3315, 0.9972, 0.573], ["C", 0.1656, 0.1635, 0.5743], ["C", 0.3296, 0.4973, 0.5734], ["C", 0.4978, 0.8313, 0.573], ["C", 0.4995, 0.335, 0.5734], ["C", 0.6644, 0.6665, 0.5736], ["C", 0.8331, 0.9995, 0.5725], ["C", 0.6683, 0.1679, 0.5731], ["C", 0.8344, 0.5007, 0.574], ["C", 0.9987, 0.8315, 0.5725], ["C", 0.0006, 0.3336, 0.5746], ["Si", 0.167, 0.6667, 0.5328], ["Si", 0.3329, 0.9992, 0.5327], ["Si", 0.1665, 0.1664, 0.5331], ["Si", 0.332, 0.4991, 0.5329], ["Si", 0.4992, 0.8328, 0.5327], ["Si", 0.4999, 0.3339, 0.5329], ["Si", 0.666, 0.6665, 0.5329], ["Si", 0.8332, 0.9999, 0.5325], ["Si", 0.6672, 0.167, 0.5327], ["Si", 0.8338, 0.5001, 0.5331], ["Si", 0.9999, 0.8332, 0.5325], ["Si", 0.0005, 0.3337, 0.5334], ["C", 0.1667, 0.5, 0.5193], ["C", 0.3333, 0.8333, 0.5193], ["C", 0.1667, 1.0, 0.5193], ["C", 0.3333, 0.3333, 0.5193], ["C", 0.5, 0.6667, 0.5193], ["C", 0.5, 0.1667, 0.5193], ["C", 0.6667, 0.5, 0.5193], ["C", 0.8333, 0.8333, 0.5193], ["C", 0.6667, 1.0, 0.5193], ["C", 0.8333, 0.3333, 0.5193], ["C", 0.0, 0.6667, 0.5193], ["C", 0.0, 0.1667, 0.5193], ["Si", 0.1667, 0.5, 0.4788], ["Si", 0.3333, 0.8333, 0.4788], ["Si", 0.1667, 1.0, 0.4788], ["Si", 0.3333, 0.3333, 0.4788], ["Si", 0.5, 0.6667, 0.4788], ["Si", 0.5, 0.1667, 0.4788], ["Si", 0.6667, 0.5, 0.4788], ["Si", 0.8333, 0.8333, 0.4788], ["Si", 0.6667, 1.0, 0.4788], ["Si", 0.8333, 0.3333, 0.4788], ["Si", 0.0, 0.6667, 0.4788], ["Si", 0.0, 0.1667, 0.4788], ["C", 0.1667, 0.6667, 0.4653], ["C", 0.3333, 0.0, 0.4653], ["C", 0.1667, 0.1667, 0.4653], ["C", 0.3333, 0.5, 0.4653], ["C", 0.5, 0.8333, 0.4653], ["C", 0.5, 0.3333, 0.4653], ["C", 0.6667, 0.6667, 0.4653], ["C", 0.8333, 0.0, 0.4653], ["C", 0.6667, 0.1667, 0.4653], ["C", 0.8333, 0.5, 0.4653], ["C", 0.0, 0.8333, 0.4653], ["C", 0.0, 0.3333, 0.4653], ["Si", 0.1667, 0.6667, 0.4249], ["Si", 0.3333, 0.0, 0.4249], ["Si", 0.1667, 0.1667, 0.4249], ["Si", 0.3333, 0.5, 0.4249], ["Si", 0.5, 0.8333, 0.4249], ["Si", 0.5, 0.3333, 0.4249], ["Si", 0.6667, 0.6667, 0.4249], ["Si", 0.8333, 0.0, 0.4249], ["Si", 0.6667, 0.1667, 0.4249], ["Si", 0.8333, 0.5, 0.4249], ["Si", 0.0, 0.8333, 0.4249], ["Si", 0.0, 0.3333, 0.4249], ["C", 1.0, 0.5, 0.4115], ["C", 0.1667, 0.8333, 0.4115], ["C", 0.0, 0.0, 0.4115], ["C", 0.1667, 0.3333, 0.4115], ["C", 0.3333, 0.6667, 0.4115], ["C", 0.3333, 0.1667, 0.4115], ["C", 0.5, 0.5, 0.4115], ["C", 0.6667, 0.8333, 0.4115], ["C", 0.5, 1.0, 0.4115], ["C", 0.6667, 0.3333, 0.4115], ["C", 0.8333, 0.6667, 0.4115], ["C", 0.8333, 0.1667, 0.4115], ["Si", 1.0, 0.5, 0.371], ["Si", 0.1667, 0.8333, 0.371], ["Si", 0.0, 0.0, 0.371], ["Si", 0.1667, 0.3333, 0.371], ["Si", 0.3333, 0.6667, 0.371], ["Si", 0.3333, 0.1667, 0.371], ["Si", 0.5, 0.5, 0.371], ["Si", 0.6667, 0.8333, 0.371], ["Si", 0.5, 1.0, 0.371], ["Si", 0.6667, 0.3333, 0.371], ["Si", 0.8333, 0.6667, 0.371], ["Si", 0.8333, 0.1667, 0.371], ["C", 0.1667, 0.6667, 0.3575], ["C", 0.3333, 0.0, 0.3575], ["C", 0.1667, 0.1667, 0.3575], ["C", 0.3333, 0.5, 0.3575], ["C", 0.5, 0.8333, 0.3575], ["C", 0.5, 0.3333, 0.3575], ["C", 0.6667, 0.6667, 0.3575], ["C", 0.8333, 0.0, 0.3575], ["C", 0.6667, 0.1667, 0.3575], ["C", 0.8333, 0.5, 0.3575], ["C", 0.0, 0.8333, 0.3575], ["C", 0.0, 0.3333, 0.3575], ["H", 0.1667, 0.6667, 0.3346], ["H", 0.3333, 0.0, 0.3346], ["H", 0.1667, 0.1667, 0.3346], ["H", 0.3333, 0.5, 0.3346], ["H", 0.5, 0.8333, 0.3346], ["H", 0.5, 0.3333, 0.3346], ["H", 0.6667, 0.6667, 0.3346], ["H", 0.8333, 0.0, 0.3346], ["H", 0.6667, 0.1667, 0.3346], ["H", 0.8333, 0.5, 0.3346], ["H", 0.0, 0.8333, 0.3346], ["H", 0.0, 0.3333, 0.3346], ["Si", 0.0001, 0.5051, 0.9997], ["Si", 0.1662, 0.8344, 1.0], ["Si", 0.0, 0.0045, 0.9992], ["Si", 0.168, 0.3344, 0.0008], ["Si", 0.3313, 0.6646, 0.0008], ["Si", 0.3385, 0.1705, 0.9994], ["Si", 0.4969, 0.4959, 0.001], ["Si", 0.6703, 0.8296, 0.999], ["Si", 0.5018, 0.0004, 0.9981], ["Si", 0.6668, 0.3387, 0.0007], ["Si", 0.8334, 0.6657, 0.0008], ["Si", 0.8319, 0.1664, 1.0], ["C", 0.1672, 0.6685, 0.0138], ["C", 0.3353, 0.001, 0.012], ["C", 0.1692, 0.1676, 0.0129], ["C", 0.3326, 0.4997, 0.014], ["C", 0.5025, 0.8333, 0.0117], ["C", 0.4999, 0.3332, 0.0149], ["C", 0.6655, 0.6638, 0.0135], ["C", 0.8321, 0.9997, 0.0132], ["C", 0.6662, 0.1682, 0.0123], ["C", 0.8346, 0.5013, 0.0142], ["C", 0.9998, 0.8366, 0.0129], ["C", 0.9998, 0.3354, 0.0126], ["Si", 0.1664, 0.6668, 0.0539], ["Si", 0.334, 0.0003, 0.0532], ["Si", 0.1674, 0.1666, 0.0536], ["Si", 0.333, 0.4995, 0.0542], ["Si", 0.5008, 0.8337, 0.0532], ["Si", 0.4998, 0.3331, 0.0544], ["Si", 0.6664, 0.666, 0.0539], ["Si", 0.8328, 0.9995, 0.0536], ["Si", 0.6663, 0.1667, 0.0534], ["Si", 0.8335, 0.5002, 0.0541], ["Si", 0.9999, 0.8343, 0.0536], ["Si", 0.9998, 0.334, 0.0536], ["C", 0.1667, 0.5, 0.0672], ["C", 0.3333, 0.8333, 0.0672], ["C", 0.1667, 1.0, 0.0672], ["C", 0.3333, 0.3333, 0.0672], ["C", 0.5, 0.6667, 0.0672], ["C", 0.5, 0.1667, 0.0672], ["C", 0.6667, 0.5, 0.0672], ["C", 0.8333, 0.8333, 0.0672], ["C", 0.6667, 1.0, 0.0672], ["C", 0.8333, 0.3333, 0.0672], ["C", 0.0, 0.6667, 0.0672], ["C", 0.0, 0.1667, 0.0672], ["Si", 0.1667, 0.5, 0.1078], ["Si", 0.3333, 0.8333, 0.1078], ["Si", 0.1667, 1.0, 0.1078], ["Si", 0.3333, 0.3333, 0.1078], ["Si", 0.5, 0.6667, 0.1078], ["Si", 0.5, 0.1667, 0.1078], ["Si", 0.6667, 0.5, 0.1078], ["Si", 0.8333, 0.8333, 0.1078], ["Si", 0.6667, 1.0, 0.1078], ["Si", 0.8333, 0.3333, 0.1078], ["Si", 0.0, 0.6667, 0.1078], ["Si", 0.0, 0.1667, 0.1078], ["C", 0.1667, 0.6667, 0.1213], ["C", 0.3333, 0.0, 0.1213], ["C", 0.1667, 0.1667, 0.1213], ["C", 0.3333, 0.5, 0.1213], ["C", 0.5, 0.8333, 0.1213], ["C", 0.5, 0.3333, 0.1213], ["C", 0.6667, 0.6667, 0.1213], ["C", 0.8333, 0.0, 0.1213], ["C", 0.6667, 0.1667, 0.1213], ["C", 0.8333, 0.5, 0.1213], ["C", 0.0, 0.8333, 0.1213], ["C", 0.0, 0.3333, 0.1213], ["Si", 0.1667, 0.6667, 0.1617], ["Si", 0.3333, 0.0, 0.1617], ["Si", 0.1667, 0.1667, 0.1617], ["Si", 0.3333, 0.5, 0.1617], ["Si", 0.5, 0.8333, 0.1617], ["Si", 0.5, 0.3333, 0.1617], ["Si", 0.6667, 0.6667, 0.1617], ["Si", 0.8333, 0.0, 0.1617], ["Si", 0.6667, 0.1667, 0.1617], ["Si", 0.8333, 0.5, 0.1617], ["Si", 0.0, 0.8333, 0.1617], ["Si", 0.0, 0.3333, 0.1617], ["C", 1.0, 0.5, 0.175], ["C", 0.1667, 0.8333, 0.175], ["C", 0.0, 0.0, 0.175], ["C", 0.1667, 0.3333, 0.175], ["C", 0.3333, 0.6667, 0.175], ["C", 0.3333, 0.1667, 0.175], ["C", 0.5, 0.5, 0.175], ["C", 0.6667, 0.8333, 0.175], ["C", 0.5, 1.0, 0.175], ["C", 0.6667, 0.3333, 0.175], ["C", 0.8333, 0.6667, 0.175], ["C", 0.8333, 0.1667, 0.175], ["Si", 1.0, 0.5, 0.2156], ["Si", 0.1667, 0.8333, 0.2156], ["Si", 0.0, 0.0, 0.2156], ["Si", 0.1667, 0.3333, 0.2156], ["Si", 0.3333, 0.6667, 0.2156], ["Si", 0.3333, 0.1667, 0.2156], ["Si", 0.5, 0.5, 0.2156], ["Si", 0.6667, 0.8333, 0.2156], ["Si", 0.5, 1.0, 0.2156], ["Si", 0.6667, 0.3333, 0.2156], ["Si", 0.8333, 0.6667, 0.2156], ["Si", 0.8333, 0.1667, 0.2156], ["C", 0.1667, 0.6667, 0.2291], ["C", 0.3333, 0.0, 0.2291], ["C", 0.1667, 0.1667, 0.2291], ["C", 0.3333, 0.5, 0.2291], ["C", 0.5, 0.8333, 0.2291], ["C", 0.5, 0.3333, 0.2291], ["C", 0.6667, 0.6667, 0.2291], ["C", 0.8333, 0.0, 0.2291], ["C", 0.6667, 0.1667, 0.2291], ["C", 0.8333, 0.5, 0.2291], ["C", 0.0, 0.8333, 0.2291], ["C", 0.0, 0.3333, 0.2291], ["H", 0.1667, 0.6667, 0.252], ["H", 0.3333, 0.0, 0.252], ["H", 0.1667, 0.1667, 0.252], ["H", 0.3333, 0.5, 0.252], ["H", 0.5, 0.8333, 0.252], ["H", 0.5, 0.3333, 0.252], ["H", 0.6667, 0.6667, 0.252], ["H", 0.8333, 0.0, 0.252], ["H", 0.6667, 0.1667, 0.252], ["H", 0.8333, 0.5, 0.252], ["H", 0.0, 0.8333, 0.252], ["H", 0.0, 0.3333, 0.252], ["O", 0.0405, 0.1378, 0.906], ["Nb", 0.3238, 0.4848, 0.6476], ["N", 0.6093, 0.1595, 0.827], ["N", 0.192, 0.7224, 0.9118], ["N", 0.1714, 0.3201, 0.6266], ["O", 0.9192, 0.1917, 0.8488], ["Nb", 0.4142, 0.082, 0.8193], ["Nb", 0.9088, 0.5488, 0.8622], ["N", 0.5181, 0.0143, 0.6224], ["O", 0.997, 0.031, 0.9644], ["O", 0.477, 0.5081, 0.6219], ["O", 0.8125, 0.3315, 0.8704], ["N", 0.1245, 0.2305, 0.6876], ["O", 0.7725, 0.8471, 0.8999], ["O", 0.8499, 0.0478, 0.67], ["O", 0.9233, 0.2611, 0.7987], ["O", 0.1066, 0.9938, 0.6655], ["Ta", 0.57, 0.0157, 0.9232], ["O", 0.3236, 0.9145, 0.8422], ["Nb", 0.0964, 0.1297, 0.7232], ["O", 0.1608, 0.3264, 0.9651], ["Nb", 0.8671, 0.0112, 0.8759], ["O", 0.0244, 0.0203, 0.8596], ["O", 0.9846, 0.9791, 0.6213], ["O", 0.7146, 0.1983, 0.7473], ["O", 0.9897, 0.345, 0.9225], ["O", 0.5099, 0.0012, 0.9627], ["Nb", 0.2999, 0.3183, 0.7753], ["N", 0.8872, 0.535, 0.9071], ["O", 0.3739, 0.2834, 0.9081], ["O", 0.0243, 0.5228, 0.6225], ["O", 0.6343, 0.5465, 0.9223], ["Nb", 0.3285, 0.6582, 0.926], ["O", 0.2228, 0.3991, 0.8017], ["O", 0.645, 0.143, 0.668], ["O", 0.5852, 0.8525, 0.676], ["O", 0.421, 0.9847, 0.7845], ["Nb", 0.5187, 0.1754, 0.6437], ["O", 0.8388, 0.1524, 0.6221], ["O", 0.66, 0.3576, 0.9663], ["O", 0.7692, 0.5489, 0.8446], ["Nb", 0.1582, 0.6738, 0.6505], ["Ta", 0.0058, 0.1953, 0.9426], ["O", 0.2128, 0.5535, 0.6695], ["Ta", 0.5424, 0.0213, 0.7516], ["Nb", 0.0429, 0.1418, 0.6536], ["O", 0.9955, 0.6727, 0.6683], ["Nb", 0.085, 0.3575, 0.8316], ["O", 0.8374, 0.6635, 0.9657], ["O", 0.4126, 0.4653, 0.6812], ["O", 0.664, 0.8536, 0.6208], ["O", 0.8213, 0.7985, 0.6782], ["Ta", 0.024, 0.6805, 0.9379], ["O", 0.3639, 0.1918, 0.9643], ["O", 0.4063, 0.1753, 0.6765], ["Nb", 0.2821, 0.997, 0.6932], ["O", 0.3186, 0.6474, 0.9662], ["O", 0.363, 0.2081, 0.7936], ["O", 0.1959, 0.0013, 0.897], ["O", 0.8358, 0.1637, 0.9645], ["O", 0.4419, 0.9807, 0.8946], ["O", 0.338, 0.1699, 0.8502], ["O", 0.1486, 0.8157, 0.6213], ["O", 0.1939, 0.3273, 0.8597], ["O", 0.4122, 0.0244, 0.7256], ["O", 0.3089, 0.5068, 0.9091], ["O", 0.6578, 0.3325, 0.6217], ["O", 0.6043, 0.4024, 0.7168], ["Nb", 0.8964, 0.2045, 0.7575], ["O", 0.9987, 0.5275, 0.9648], ["O", 0.0538, 0.7503, 0.8629], ["O", 0.0125, 0.3537, 0.7385], ["O", 0.8788, 0.043, 0.7287], ["O", 0.4598, 0.4867, 0.7622], ["Ta", 0.8168, 0.3345, 0.9091], ["O", 0.7596, 0.0933, 0.9071], ["Nb", 0.7545, 0.7354, 0.9335], ["O", 0.3238, 0.6522, 0.6225], ["O", 0.7002, 0.0157, 0.7852], ["O", 0.4827, 0.4755, 0.9662], ["O", 0.9522, 0.7991, 0.9236], ["O", 0.7132, 0.9451, 0.8477], ["O", 0.2999, 0.2809, 0.7322], ["Ta", 0.6736, 0.0043, 0.6459], ["O", 0.0583, 0.5078, 0.8405], ["O", 0.8332, 0.6806, 0.6211], ["O", 0.0866, 0.176, 0.7645], ["N", 0.2864, 0.8587, 0.6717], ["Ta", 0.5078, 0.346, 0.9405], ["O", 0.6885, 0.8138, 0.964], ["O", 0.5863, 0.8963, 0.7327], ["O", 0.155, 0.8247, 0.9652], ["Nb", 0.4924, 0.4717, 0.7196], ["O", 0.5197, 0.8146, 0.9206], ["Nb", 0.2341, 0.8711, 0.8804], ["O", 0.1216, 0.9736, 0.7205], ["Nb", 0.9476, 0.8033, 0.6512], ["O", 0.6317, 0.6836, 0.719], ["O", 0.6106, 0.231, 0.9209], ["Nb", 0.711, 0.8672, 0.7044], ["O", 0.3556, 0.1617, 0.621], ["Ta", 0.2304, 0.1853, 0.8792], ["Nb", 0.7438, 0.097, 0.8213]]}, "definitions": "The barrier for holes is the channel's valence edge less the insulator's, and that for electrons is the insulator's conduction edge less the channel's. By our own rule, the glass's valence edge passes over one filled level for every 20 anions, which in oxides usually puts it 0.2 to 0.7 eV under the highest, and with nitrogen can put it further. Its conduction edge passes over up to as many empty levels that are spread over fewer than ten atoms.", "run_times": ["r²SCAN and HSE06 on the channel's crystal (8 atoms): 8 s on 16 vCPUs (Intel Xeon).", "melt, quench and vibrations of the glass with PET-MAD, 6 runs (101 atoms): 1,889 to 2,760 s each on 4 vCPUs (AMD EPYC).", "r²SCAN relaxation of the glass in the DFT code, 6 runs (101 atoms): 226 to 754 s each on 16 vCPUs (Intel Xeon).", "levels of the glass in the DFT code, once with HSE06 and twice with dielectric-dependent PBE0, 6 runs (101 atoms): 436 to 620 s each on 16 vCPUs (Intel Xeon).", "melt and quench of the insulator on the channel with PET-MAD, 10 runs (271 atoms): 538 to 1,910 s each on 16 vCPUs (AMD EPYC, Intel Xeon).", "r²SCAN relaxation of the stack in the DFT code, 10 runs (367 atoms): 286 to 766 s each on 16 vCPUs (Intel Xeon)."]}